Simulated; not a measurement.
{"material": "Al0.75Sc0.25N with Zn on 8.33% of the cation sites and Ti on 8.33% of the cation sites, stress-free", "series": ["Wurtzites with 4 Zn on cation sites and 4 Ti on cation sites, in a cell of 48 formula units, stress-free: the host changes", "Al0.75Sc0.25N with 4 X on cation sites and 4 Ti on cation sites, in a cell of 48 formula units, stress-free: the element X changes", "Al0.75Sc0.25N with n Zn on cation sites and n Ti on cation sites, in a cell of 48 formula units, stress-free: the number n changes", "Al0.75Sc0.25N with 4 Zn on cation sites and 4 X on cation sites, in a cell of 48 formula units, stress-free: the element X changes"], "method": "Plane-wave PAW DFT in our DFT code, with static nuclei, in a neutral periodic cell of 48 formula units, Al28Sc12Ti4Zn4N48. Structures were searched with the learned potential PET-MAD, which also proposed the steps, and relaxed on r²SCAN+rVV10's forces at the k-point (¼, ¼, ¼). Values in r²SCAN, PBEsol and LDA are each relaxed again in that functional, on its own lattice, and HSE06's are single points on the r²SCAN+rVV10 structures. Energies, gaps and charges are taken on four k-points that include Γ, after a search for lower electronic states, which also tries spin in the main method, and in the others if the gap is narrow. A gap is between the last filled and the first empty level there, a defect's included. The smooth cutoff is centred at 570 eV, or 510 eV in HSE06. The cell's size and c/a are free, and it keeps its hexagonal shape. The cations are in one fixed quasi-random arrangement. Coordinations are Hoppe's effective ones, with their weighted bond lengths. The dopants' and vacancies' sites aren't searched again in the reversed state, so it can differ in energy. Uniform reversal is a climbing elastic band on which the columns of atoms along c are held in step. The atoms are otherwise free. A barrier is its top over the starting state. That top wasn't tested for a second unstable direction, so a lower way may lie beside it. The polarisation is half the charge that a reversal moves along c, by Berry phases. Those phases, and the images' and the reversed state's energies, are at (¼, ¼, ¼). The steepest slope is the field along c at which the band's own path would run downhill throughout. Nothing is relaxed in a field, so it only estimates the intrinsic coercive field. Real films switch by nuclei and moving walls, at lower fields. The free path holds no atoms, and its barrier depends on the cell's size. It was searched with PET-MAD, on which its way between the saddles rests. The other methods have only the saddle that is highest in the main one.", "known_errors": ["The checks against measurements give mean differences, for r²SCAN+rVV10 unless another method is named. Our marks were set beforehand. A value's is in brackets, and changes between compositions or stresses have to be within 50% of their size, with 80% going the right way.", "The polarisation, against the remanent one of AlScN, AlBN, AlYN, AlGdN, GaScN and ZnMgO films: 7% off on 15 values (mark 10%); the changes are 37% off; 6 of 6 go the right way. This met our marks.", "The steepest slope of a uniform reversal's energy against its polarisation, in stress-free cells, against alloy films' coercive fields: 4.0 times as large on 9 values (mark 50%). This missed our marks. In clamped AlScN it's 6 times. Films switch by nuclei and moving walls.", "That slope's relative changes, against those of coercive fields: the changes are 39% off; 12 of 14 go the right way. This met our marks.", "Barriers have no measured values. Other dopants weren't checked, nor the effects of vacancies.", "VASP's r²SCAN+rVV10 differs by 1% on 6 barriers (of 228 meV per formula unit on average).", "In undoped crystals, on 24 barriers (of 409 meV per formula unit on average), the differences from the RPA are 3% for r²SCAN+rVV10, 4% for r²SCAN, 8% for PBEsol, 4% for LDA and 2% for HSE06.", "The free path is searched twice, the second time harder, and the lower sound one is kept. ", "Our DFT code warns that the Berry phases' mesh is coarse, but 2×2×4 k-points changed 7 polarisations by 0.2% at most.", "Another quasi-random arrangement of the dopants changed 12 uniform barriers by 4% on average, and 19 meV per formula unit at most."], "starting_state": {"r²SCAN+rVV10": {"a_A": 3.256, "c_A": 5.004, "c_over_a": 1.537, "mean_u": 0.3936, "least_and_most_buckling_of_a_column_A": [0.32, 0.64], "volume_per_cation_site_A3": 22.97, "by_element": {"Al": {"coordination": 3.9, "bond_A": 1.899, "bader_charge_e": 2.49}, "Ti": {"coordination": 4.0, "bond_A": 1.924, "bader_charge_e": 2.04}, "Sc": {"coordination": 4.0, "bond_A": 2.079, "bader_charge_e": 1.89}, "Zn": {"coordination": 3.9, "bond_A": 2.047, "bader_charge_e": 1.09}, "N": {"coordination": 3.8, "bond_A": 1.94, "bader_charge_e": -2.19}}}, "gap_eV": {"r²SCAN+rVV10": 1.96, "HSE06": 2.85}}, "uniform_reversal": {"by the layered hexagonal structure": {"motion": "Each buckled layer flattens, and buckles the other way.", "barrier_meV_per_formula_unit": {"r²SCAN+rVV10": 77.9, "r²SCAN": 87.8, "PBEsol": 49.9, "LDA": 42.6, "HSE06": 78.0}, "polarisation_uC_per_cm2": {"r²SCAN+rVV10": 111.9, "r²SCAN": 112.6, "PBEsol": 110.0, "LDA": 110.2}, "steepest_slope_as_a_field_there_and_back_MV_per_cm": {"r²SCAN+rVV10": [11.8, 10.9], "r²SCAN": [13.1, 12.2], "PBEsol": [8.3, 7.7], "LDA": [7.6, 6.9]}, "reversed_state's_energy_meV_per_formula_unit": {"r²SCAN+rVV10": 8.6, "r²SCAN": 8.7, "PBEsol": 7.2, "LDA": 7.0}, "r²SCAN+rVV10": {"anions'_mean_travel_against_the_cations_A": 1.059, "effective_charge_of_an_anion_over_that_travel_e": -3.03, "images": {"charge_switched_uC_per_cm2": [0.0, 7.4, 17.4, 31.8, 52.1, 79.4, 111.8, 147.0, 173.1, 192.4, 205.9, 216.1, 223.9], "energy_meV_per_formula_unit": [0.0, 6.1, 22.2, 45.3, 66.3, 74.3, 73.0, 77.3, 69.2, 49.8, 29.6, 14.4, 8.6], "largest_force_left_eV_per_A": 0.03}}, "top": {"r²SCAN+rVV10": {"a_A": 3.394, "c_A": 4.395, "c_over_a": 1.295, "mean_u": 0.5301, "least_and_most_buckling_of_a_column_A": [-0.16, -0.09], "volume_per_cation_site_A3": 21.93, "by_element": {"Al": {"coordination": 4.2, "bond_A": 1.944, "bader_charge_e": 2.51}, "Ti": {"coordination": 4.4, "bond_A": 1.969, "bader_charge_e": 2.06}, "Sc": {"coordination": 4.7, "bond_A": 2.108, "bader_charge_e": 1.88}, "Zn": {"coordination": 4.2, "bond_A": 2.071, "bader_charge_e": 1.12}, "N": {"coordination": 4.2, "bond_A": 1.987, "bader_charge_e": -2.2}}}, "gap_eV": {"r²SCAN+rVV10": 1.35, "HSE06": 2.29}}}}, "lowest_free_path_found": {"search": "PET-MAD relaxed 10 paths, towards 1 reversed state. The one that was kept, by its r²SCAN+rVV10 top, began as the route by the layered hexagonal structure, taken by single columns. It has 17 high summits in PET-MAD, of which r²SCAN+rVV10 refined 2.", "barrier_meV_per_formula_unit": {"r²SCAN+rVV10": 66.0, "r²SCAN": 64.2, "HSE06": 63.0}, "r²SCAN+rVV10": {"barrier_eV_per_cell": 3.17, "barrier_over_the_lowest_uniform_one": 0.85, "columns_at_the_top": {"under a fifth of the way": 8, "on their way": 1, "over four fifths of the way": 15}}, "top": {"r²SCAN+rVV10": {"a_A": 3.281, "c_A": 4.971, "c_over_a": 1.515, "mean_u": 0.5291, "least_and_most_buckling_of_a_column_A": [-0.62, 0.62], "volume_per_cation_site_A3": 23.17, "by_element": {"Al": {"coordination": 3.9, "bond_A": 1.896, "bader_charge_e": 2.5}, "Ti": {"coordination": 3.9, "bond_A": 1.924, "bader_charge_e": 2.04}, "Sc": {"coordination": 4.0, "bond_A": 2.084, "bader_charge_e": 1.89}, "Zn": {"coordination": 3.7, "bond_A": 2.029, "bader_charge_e": 1.09}, "N": {"coordination": 3.7, "bond_A": 1.938, "bader_charge_e": -2.19}}}, "gap_eV": {"r²SCAN+rVV10": 1.92, "HSE06": 2.83}}}, "changes": {"from": "AlN with Sc on 25% of the cation sites, stress-free", "the barrier to uniform reversal by the layered hexagonal structure, in meV per formula unit": {"r²SCAN+rVV10": -39.5, "r²SCAN": -39.0, "PBEsol": -35.5, "LDA": -37.2, "HSE06": -37.3, "methods_agree_on_the_sign": "yes"}, "the barrier on the lowest free path found, in meV per formula unit": {"r²SCAN+rVV10": -9.2, "r²SCAN": -9.0, "HSE06": -9.3, "methods_agree_on_the_sign": "yes among these, but there is no value in LDA"}, "the polarisation that reverses by the layered hexagonal structure, in μC/cm²": {"r²SCAN+rVV10": -5.0, "r²SCAN": -4.7, "PBEsol": -5.6, "LDA": -6.4, "methods_agree_on_the_sign": "yes"}}, "r²SCAN+rVV10_structure_at_the_top_by_the_layered_hexagonal_structure": {"cell_A": [[10.183, 0.0, 0.0], [0.0, 11.759, 0.0], [0.0, 0.0, 8.79]], "fractional_positions": {"Al": "0.9959 0.0013 0.9633; 0.1574 0.2499 0.9648; 0.9973 0.1626 0.2096; 0.1663 0.4123 0.2040; 0.9981 0.9997 0.4645; 0.9939 0.1617 0.7190; 0.9968 0.5004 0.9797; 0.1595 0.9233 0.2191; 0.9988 0.5042 0.4492; 0.1579 0.7518 0.4607; 0.9955 0.6718 0.7177; 0.1585 0.9184 0.7107; 0.3289 0.1704 0.2111; 0.4977 0.4138 0.2112; 0.5056 0.2528 0.4597; 0.3324 0.4988 0.9651; 0.5044 0.7485 0.9668; 0.5039 0.9193 0.2204; 0.5022 0.7509 0.4630; 0.5071 0.9186 0.7088; 0.8372 0.2462 0.9617; 0.6726 0.1609 0.2312; 0.8344 0.2474 0.4677; 0.6704 0.1594 0.6993; 0.8348 0.7538 0.9737; 0.8376 0.9198 0.2282; 0.6682 0.4976 0.4656; 0.8346 0.9190 0.6975", "Ti": "0.1583 0.2503 0.4662; 0.1549 0.4173 0.7280; 0.8386 0.4153 0.7168; 0.6771 0.6759 0.7136", "Sc": "0.1539 0.7525 0.9750; 0.3302 0.9959 0.9705; 0.5095 0.2482 0.9802; 0.3327 0.9977 0.4666; 0.3336 0.1690 0.7240; 0.5097 0.4154 0.7278; 0.3330 0.6678 0.2186; 0.3321 0.4946 0.4687; 0.3301 0.6760 0.7175; 0.6755 0.9958 0.9726; 0.8316 0.4090 0.2143; 0.6704 0.6677 0.2166", "Zn": "0.9988 0.6698 0.2110; 0.6701 0.9963 0.4606; 0.6725 0.5039 0.9697; 0.8427 0.7480 0.4502", "N": "0.0008 0.0061 0.2340; 0.1594 0.2497 0.2316; 0.9985 0.1639 0.4861; 0.1484 0.4115 0.4893; 0.9981 0.0025 0.7284; 0.1486 0.2528 0.7318; 0.9985 0.1666 0.9765; 0.1630 0.4151 0.9757; 0.0119 0.4960 0.2256; 0.1642 0.7630 0.2335; 0.0095 0.6574 0.4980; 0.1540 0.9140 0.4795; 0.9972 0.5027 0.7372; 0.1540 0.7600 0.7295; 0.9852 0.6572 0.9618; 0.1520 0.9255 0.9856; 0.3319 0.0063 0.2292; 0.4979 0.2473 0.2339; 0.3314 0.1836 0.4790; 0.5099 0.4119 0.4847; 0.3320 0.9914 0.7272; 0.5155 0.2411 0.7322; 0.3188 0.1762 0.9835; 0.4946 0.4232 0.9821; 0.3288 0.4832 0.2286; 0.5007 0.7607 0.2342; 0.3322 0.6743 0.4792; 0.5014 0.9081 0.4811; 0.3210 0.4936 0.7338; 0.5123 0.7579 0.7305; 0.3411 0.6610 0.9772; 0.4994 0.9052 0.9843; 0.6673 0.9991 0.2253; 0.8386 0.2362 0.2408; 0.6676 0.1760 0.4728; 0.8401 0.4156 0.4840; 0.6703 0.0002 0.7294; 0.8323 0.2435 0.7225; 0.6848 0.1707 0.9932; 0.8455 0.4062 0.9729; 0.6555 0.4901 0.2447; 0.8369 0.7607 0.2157; 0.6589 0.6608 0.4867; 0.8442 0.9189 0.4759; 0.6863 0.5055 0.7181; 0.8349 0.7589 0.7401; 0.6682 0.6745 0.9726; 0.8490 0.9133 0.9852"}}, "notes_on_the_results": {"doubts": ["In LDA no saddle was found near the free path's top, so it has no value there."]}, "run_times": ["one route's r²SCAN+rVV10 relaxations and elastic bands in our DFT code, with starts and steps from PET-MAD (96 atoms): 673 s on 8 vCPUs (AMD EPYC 9755).", "a search for paths with PET-MAD, and its r²SCAN+rVV10 saddles in our DFT code, 2 runs (96 atoms): 2,572 to 5,904 s each on 16 vCPUs (AMD EPYC 9755, Intel Xeon 6975P-C).", "r²SCAN+rVV10 single points in our DFT code, with a search for lower electronic states and Bader charges (96 atoms): 1,076 s on 8 vCPUs (AMD EPYC 9755).", "the phases, bands and saddle relaxed again in r²SCAN, in our DFT code, with steps from PET-MAD (96 atoms): 548 s on 8 vCPUs (AMD EPYC 9755).", "r²SCAN single points in our DFT code, with a search for lower electronic states (96 atoms): 561 s on 8 vCPUs (AMD EPYC 9755).", "the phases, bands and saddle relaxed again in PBEsol, in our DFT code, with steps from PET-MAD (96 atoms): 442 s on 8 vCPUs (AMD EPYC 9755).", "PBEsol single points in our DFT code, with a search for lower electronic states (96 atoms): 173 s on 8 vCPUs (AMD EPYC 9755).", "the phases, bands and saddle relaxed again in LDA, in our DFT code, with steps from PET-MAD (96 atoms): 874 s on 8 vCPUs (AMD EPYC 9755).", "LDA single points in our DFT code, with a search for lower electronic states (96 atoms): 188 s on 8 vCPUs (AMD EPYC 9755).", "HSE06 single points in our DFT code, with a search for lower electronic states (96 atoms): 72 s on one H100.", "r²SCAN+rVV10 single points in our DFT code, with a search for lower electronic states and Berry phases (96 atoms): 551 s on 8 vCPUs (AMD EPYC 9755).", "r²SCAN single points in our DFT code, with a search for lower electronic states and Berry phases (96 atoms): 516 s on 8 vCPUs (AMD EPYC 9755).", "PBEsol single points in our DFT code, with a search for lower electronic states and Berry phases (96 atoms): 145 s on 8 vCPUs (AMD EPYC 9755).", "LDA single points in our DFT code, with a search for lower electronic states and Berry phases (96 atoms): 115 s on 8 vCPUs (AMD EPYC 9755)."]}